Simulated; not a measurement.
{"film": "RhAl", "face": "RhAl(110)", "precursor": "[RhCl(CO)2]2", "co_reactants": ["Al(CH3)3"], "about": "A calculated cycle of thermal atomic layer deposition (ALD), in growth on one face of the film itself, so it says nothing of nucleation on another material. Its values are calculated, and use a measurement only where they say so. The precursor and the process may never have been tried, and volatility wasn't calculated. * marks an adsorbed species, (g) a gas and (s) a solid. Formulas show which atoms are joined, and no multiple bonds.", "caveat": "In rev-vdW-DF2's tests of this slab with Cl, CO and an adatom, a finer k-mesh than the energies' moved an energy of adsorption by up to 0.04 eV (2.3%), a wider cell (where the site was the same) by 0.009 eV (0.5%), and more held layers by 0.06 eV (3.7%), where the percentages are of those energies' mean size.", "series": ["Thermal ALD on RhAl(110) with Al(CH3)3, in which the metal's precursor changes", "Thermal ALD on RhAl(110) from [RhCl(CO)2]2, in which the co-reactant changes", "Thermal ALD from [RhCl(CO)2]2 and Al(CH3)3, in which the film or its face changes"], "conditions": "[RhCl(CO)2]2 at 10 Pa for 2 s, then Al(CH3)3 at 100 Pa for 10 s, each followed by 5 s in vacuum. Single RhCl(CO)2 units are in equilibrium with larger molecules, which are taken to land as such units with no barrier. Single Al(CH3)3 units are in equilibrium with larger molecules, which are taken to land as such units with no barrier.", "method": {"slab": "The slab was cut from the crystal at rev-vdW-DF2's lattice (a = 2.990 Å), and is 6.4 Å thick, with its lowest 50% of atoms held and Al and Rh outermost. In rev-vdW-DF2 it had the lowest surface energy of 8 endings of 5 low-index faces that aren't polar, each in its smallest cell, at chemical potentials midway between those of the film's equilibria with its two neighbouring solids.", "dft": "Plane-wave PAW DFT in our DFT code. Each adsorbed fragment and each step was calculated alone on a slab about 11 to 14 Å wide. Learned potentials proposed poses and paths, and rev-vdW-DF2 gave the structures and the adsorbates' harmonic vibrations. r²SCAN+rVV10, optB88-vdW and RPBE are single points on those. optB88-vdW is close kin to rev-vdW-DF2, so their agreement shows little. RPBE has no dispersion, and can leave a molecule unbound on those structures, which acts as a false barrier to its landing, so its kinetics means little for bulky precursors.", "network": "The steps were listed by rule: the loss of each ligand, the scissions of small fragments, chosen transfers of H and of ligands, and the ways to volatile products. A step outside that list may be faster. A metal complex or silane that any of our cycles doses is taken only in the pose in which it lands, even where a step makes it on the face. Some have a form that is lower by 0.2 to about 2 eV, so such a step can be far too slow. No step here joins C* to C2*, which can matter. The co-reactant by itself runs on all this cycle's steps, which depend on the precursor's ligands, so its own deposit, and whether growth counts as self-limited, can differ greatly between cycles on one face.", "rates": "Harmonic transition-state theory, on the adsorbates' own modes less a saddle's lowest, with those under 50 cm⁻¹ raised to that, and ideal gases with their full entropy. There's no tunnelling, and equivalent paths count once. Diffusion and a molecule's landing in its adsorbed state are assumed to have no barrier. An atom joins or leaves a solid, with no barrier, as a bare adatom. On a flat face a lone one usually lies well above the solid, so the last ligand may leave more easily at a real step or island. A metal atom can also do so with one of the face's O, as at a kink, and in a further run with one halogen. Either can give etching, which may or may not be real. Where DFT's layers of a compound film's own elements, or of Al or Zn, gather into islands, atoms also pass straight between those and the solids, which can speed etching as well as growth, though a step's values are a lone adatom's. Other atoms first have to leave theirs.", "simulation": "Our own mean-field rate equations, with 15 sites a nm² and nothing fitted to measurements, ran from the clean face for up to 100 cycles. Residues can go on building up for thousands, so even a growth that isn't marked as still changing may later fall, or stop. By-products never return, one with a metal, Si or B but no C or H leaves no faster than its vapour pressure in that functional allows (where it isn't also a reactant, and the calculated solids and 100 Pa of O2 can make it up; RPBE's is often many powers of ten above the others', and can give false etching), and the face keeps its structure. In a cycle, residues stay on top and block the face, and a solid that their chemical potentials favour is only noted. The precursor was also run by itself, on the steps that all its cycles on this face share, and once more with its metal's carbides, nitrides, oxides and phosphides free to grow and one atomic layer of the film within reach. Any carbon of its own can also become graphite, with no barrier, in a third such run, and in no other. In those three its own O, and its N except on a nitride, are crowded as its other fragments are. No other solid has a surface of its own, so the model can miss the growth of an oxide that ends a real window. The cycles ended sooner only where they repeated exactly, or were very slow to integrate. Any others are marked as still changing if their deposit varied by over 5% plus 0.005 atoms a nm² in the last 30, unless they swing. A swing's mean can depend on the time steps. The metal and each calculated compound of the film's two elements can grow, with no barrier to nucleation or to mixing, though a bare metal atom reaches a compound only through its pure solid, and one atomic layer of the earlier film can react in each cycle, or in the whole of a reactant's run by itself. Many windows rest on that depth. Bare foreign adatoms that are under 1e-20 a site name no solid, unless the face also holds islands of them, or bare carbon chains. A gas whose solids weren't calculated is assumed to have another halide's vapour pressure: RhCl3 takes RhI3's. In rev-vdW-DF2 at 300 °C, 37 pairs of one metal's like chlorides, bromides and iodides, of which at least one was under 100 Pa, differed by a mean 0.8 powers of ten (6% of the free energy of vaporisation), and Mo's and Rh's fluorides by up to 4.", "crowding": "A fragment's binding weakens as in DFT's layers of it, or of one with the same two or more atoms other than H, and steeply beyond the densest, which a small cell can make too sharp for a large ligand. Any other, and NH3, is raised by the layer's spreading pressure times its van der Waals footprint, and if it's volatile by at most its binding. Any attraction in DFT's layers is left out, unless single atoms gather into islands. A gas with a calculated vapour pressure counts as volatile above 1e-4 Pa, a sharp switch that can itself start or stop the growth. Only this cycle's own layers lend their curves, so another cycle on this face may crowd the same fragment differently. A molecule that may lie on top of the layer takes almost no room, so one that evaporates slowly can pile up past a layer. A metal complex's saddle is raised as its reactants are, and any other by the mean of its two sides. There are no hydrogen bonds between unlike species, so NH3 and H2O are hindered too much. In 5678 of our rev-vdW-DF2 calculations of a fragment or a saddle in a layer of another, made after this rule was chosen, the mean rise was 0.52 eV, and 0.80 eV by this rule, whose mean error was 0.50 eV (77% of the rises' mean size). 40% of those layers were of O, CO, Cl or F, and 75% on pure metals. A full layer can jam, since a step's products need their whole size in it, which can give a false lack of growth. Growth can be very sensitive to those sizes: making one residue 7% smaller cut one cycle's a hundredfold, and giving fragments that differ only in H their own sizes, in place of one, moved some onsets by over 200 K, in several functionals alike. The model also assumes that H crowds only H, that bare metal atoms crowd only each other, that a co-reactant's own O, N, halogen, Si, B, Al or Zn species crowd only each other (but for O beside a halide or oxide precursor), and that all the rest crowd each other. In DFT's layers those groups do crowd each other. The assumption stands in for a real layer's defects and for reactions on top of it, so the groups' amounts can add up to more than a real face holds. One further run has a single group."}, "checks_against_measurements": ["This model missed our pass mark against published processes (70% of each outcome right, and temperatures within 50 K, better than guessing their median and 75% in order). So did an earlier version, whose cases guided its changes. It ran at its own doses, on flat faces, and is fitted to no case, but wasn't built blind to any. Growth counted, self-limited or not, at any temperature that the paper tried, unless one foreign solid stayed favoured. The figures are rev-vdW-DF2's. Its new cases are too few for a pass. Of 6 processes that grew the metal, it grew it in 3, but all of those are just old cases with one more dose. In 6 that grew an oxide or a nitride, it grew no metal, but nothing else either. For 7 precursors, its temperatures of decomposition were a mean 219 K from the published ones (42% of the absolute temperature; +162 K with its sign), or 120 K (23%; +40 K) if their carbon can become graphite, against 85 K for guessing their median. Many of the published ones are only upper bounds, and one is disputed. On the old cases, which are no test of the changes, it grew the metal in 19 of the 24 that did (RPBE in 4, and rev-vdW-DF2 in 2 if every adsorbate crowds every other), and wrongly in 3 of the 11 that didn't. It was off by 78 K (16%; +58 K) in 18 lowest reported temperatures of growth, against 47 K for guessing, and by 267 K (50%; +255 K) in 8 of decomposition, or 126 K (24%; +37 K) with graphite, against 86 K. Temperatures outside 50 to 650 °C count as those ends, and without graphite 9 of the 15 precursors didn't decompose below 650 °C. Most of the processes that grew the metal burn the ligands of Ru, Rh or Ir, and none confirms the model's growth from a chloride, or of a silicide or an aluminide.", "Against the tabulated enthalpies of 26 whole reactions of 12 precursors (halides, carbonyls and RuO₄), for each molecule of precursor, the mean absolute error was 1.57 eV (47% of the mean size) in rev-vdW-DF2, 1.59 (47%) in r²SCAN+rVV10, 1.94 (57%) in optB88-vdW and 1.76 (52%) in RPBE. Every one was too far uphill in every method, so the methods' spread doesn't show this error. VASP repeated three of them in all but RPBE, and was a further 0.05 to 0.36 eV uphill (2% to 13% of the error). In rev-vdW-DF2, 93 differences between them of over 0.3 eV (5.1 on average) were 15% off, and 95% had the right sign. So rev-vdW-DF2 missed our pass mark (0.5 eV and 15%). For 3 that burn two precursors' ligands, the mean absolute error was 5.53 eV (8.9% of the mean size) in rev-vdW-DF2, 4.46 (7.1%) in r²SCAN+rVV10, 5.67 (9.1%) in optB88-vdW and 4.88 (7.8%) in RPBE. So rev-vdW-DF2 missed our pass mark (the same).", "Against 15 barriers of small molecules on Ru, Rh, Ir and NiAl, derived from measurements (three are those of functionals that match molecular beams, one of them RPBE), the mean absolute error was 0.41 eV (46% of the mean size) in rev-vdW-DF2, 0.50 (55%) in r²SCAN+rVV10, 0.35 (39%) in optB88-vdW and 0.16 (18%) in RPBE. On average rev-vdW-DF2 put the 7 from the gas 0.56 eV (77%) too low, the 5 splittings on the surface 0.29 eV (31%) too low and the 3 recombinations 0.28 eV (22%) too high. In rev-vdW-DF2, 29 differences between them of over 0.2 eV (0.87 on average) were 58% off, and 86% had the right sign. So rev-vdW-DF2 missed our pass mark (0.2 eV and 25%, with differences under 50% off and 85% right in sign). RPBE met it. Trends between faces are barely tested. No measured case had a halogen, a precursor or a large ligand, or was on Mo or a silicide.", "Against 9 binding energies of H, O and small molecules on Ru, Rh and Ir, derived from measurements, the mean absolute error was 0.33 eV (29% of the mean size) in rev-vdW-DF2, 0.49 (43%) in r²SCAN+rVV10, 0.33 (29%) in optB88-vdW and 0.29 (25%) in RPBE. In rev-vdW-DF2, all of them were too strong. RPBE's error is mostly that of NH₃ and two alkanes, which it binds too weakly or not at all. In rev-vdW-DF2, 7 differences between them of over 0.2 eV (0.61 on average) were 25% off, and 100% had the right sign. So rev-vdW-DF2 missed our pass mark (0.2 eV and 25%, with differences under 50% off and 85% right in sign). Trends between faces are barely tested. No measured case had a halogen, a precursor or a large ligand, or was on Mo or a compound."], "this_network": {"fragments": 55, "steps": {"with a saddle": 83, "with no saddle on their lowest proposed path": 4, "with an estimated top": 2, "dropped, since a fragment of theirs falls apart by itself": 1}, "layers": 15}, "how_steps_are_given": "Each functional's list is the reaction energy and the barrier (electronic, in eV), and log10 of the rate constant per second at 200, 300 and 400 °C. All are for the bare face, and count from reactants that lie apart, so crowding changes them. A rate is the constant times each reactant's coverage, and a landing's is for one site at its dose's pressure. The bonds and the prefactor are rev-vdW-DF2's, and the prefactor goes with the electronic barrier at 300 °C. The lists of fastest steps rank only scissions, chosen transfers and desorption, and not additions or most other reverse steps, which may be faster.", "cycle": {"simulation": "rev-vdW-DF2's at 200 °C", "outcome": "self-limited growth, off the film's composition, with solid C favoured", "its last cycle's balance for each Rh atom, to two figures, without traces but with side reactions, which an endless supply of gas can make huge": "0.49 [RhCl(CO)2]2(g) + 0.82 Al(CH3)3(g) → 0.99 Rh(s) + 0.65 Al(CH3)2Cl(g) + 0.13 Al(CH3)Cl2(g) + 0.049 C2H4(g) + 0.15 C2H2(g) + 2 CO(g) + 0.62 CH4(g)", "route": "One closed route along that cycle's net flows, for one unit of Rh. Others run beside it, so its net reaction needn't be the balance.", "net": {"reaction": "1/2 [RhCl(CO)2]2(g) + 1/2 Al(CH3)3(g) → Rh(s) + 1/2 Al(CH3)Cl2(g) + 1/6 C2H2(g) + 2 CO(g) + 2/3 CH4(g)", "electronic energy, and free energy at 200, 300 and 400 °C with each gas at 1 bar, in eV": {"rev-vdW-DF2": [0.64, -0.95, -1.25, -1.55], "r²SCAN+rVV10": [0.77, -0.82, -1.13, -1.43], "optB88-vdW": [0.62, -0.97, -1.27, -1.57], "RPBE": [0.7, -0.89, -1.2, -1.5]}, "agreement": "The functionals agree on the sign at 300 °C, where they differ by up to 0.14 eV, or 12% of its mean size.", "by_other_methods": {"about": "Enthalpy at 298 K, partly from measurement. The gases and the solid's free atoms are in each method, in Gaussians, with rev-vdW-DF2's vibrations. The atoms condense by their elements' measured enthalpies of sublimation (CRC Handbook, 2000), and a compound forms from its elements in rev-vdW-DF2. It has no spin–orbit coupling, whose lowering of a heavy atom would put deposition further downhill. No rate or simulation uses it. Against the tabulated enthalpies of 12 reductions of gaseous halides and oxides by H₂, the mean absolute error was 0.46 eV (20% of the mean size) in ωB97M-V, 0.55 (23%) in ωB97M(2) and 0.35 (15%) in CCSD(T). So ωB97M-V missed our pass mark (0.5 eV and 15%). On the 26 reactions by which the slabs' methods were checked, the mean absolute error was 0.72 eV (21% of the mean size) in ωB97M-V, 0.85 (25%) in ωB97M(2) and 0.32 (9.4%) in CCSD(T). On the 3 that burn ligands, the mean absolute error was 1.68 eV (2.7% of the mean size) in ωB97M-V, 1.68 (2.7%) in ωB97M(2) and 0.32 (2.1%) in CCSD(T) (on the 1 that gave a value). No scored case had Rh or Ir.", "enthalpy_at_25_°C_eV": {"ωB97M-V": -0.45, "ωB97M(2)": 0.12}}}, "doses": [{"dose": "[RhCl(CO)2]2", "sum": "1/2 [RhCl(CO)2]2(g) + 1/2 Al(CH3)* → Rh(s) + 1/2 Al(CH3)Cl2(g) + 2 CO(g)", "steps": [{"step": "[RhCl(CO)2]2(g) → 2 RhCl(CO)2*", "times": "1/2", "rev-vdW-DF2": [-4.29, 0.0, 3.6, 3.6, 3.5], "r²SCAN+rVV10": [-4.77, 0.0, 3.6, 3.6, 3.5], "optB88-vdW": [-4.15, 0.0, 3.6, 3.6, 3.5], "RPBE": [-1.92, 0.0, 3.6, 3.5, 2.6]}, {"step": "RhCl(CO)2* → Rh(CO)2* + Cl*, with no saddle by assumption", "note": "Many starts of RhCl(CO)2* fell apart as they relaxed on the learned potential PET-MAD, so the simulation lets it split and rejoin with no saddle, beside any path that has one. DFT didn't test that.", "reaction_energy_eV": {"rev-vdW-DF2": -0.73, "r²SCAN+rVV10": -0.78, "optB88-vdW": -0.73, "RPBE": -0.74}}, {"step": "Rh(CO)2* → Rh(CO)* + CO*", "rev-vdW-DF2": [0.37, 0.65, 6.3, 7.5, 8.4], "r²SCAN+rVV10": [0.34, 0.61, 6.8, 8.0, 8.8], "optB88-vdW": [0.32, 0.63, 6.5, 7.7, 8.5], "RPBE": [0.16, 0.62, 6.7, 7.8, 8.6], "bonds_at_the_saddle": "Rh–C 2.63 Å", "log10_prefactor": 13.3}, {"step": "Rh(CO)* → Rh* + CO*", "rev-vdW-DF2": [0.17, 0.42, 8.1, 8.8, 9.4], "r²SCAN+rVV10": [0.16, 0.38, 8.6, 9.2, 9.7], "optB88-vdW": [0.18, 0.46, 7.7, 8.5, 9.1], "RPBE": [0.15, 0.56, 6.6, 7.6, 8.4], "bonds_at_the_saddle": "Rh–C 2.50 Å", "log10_prefactor": 12.6}, {"step": "Al(CH3)* + Cl* → Al(CH3)Cl*", "times": "1/2", "rev-vdW-DF2": [0.06, 0.14, 10.9, 11.2, 11.4], "r²SCAN+rVV10": [0.17, 0.2, 10.3, 10.6, 10.9], "optB88-vdW": [-0.01, 0.1, 11.4, 11.5, 11.7], "RPBE": [-0.04, 0.1, 11.3, 11.5, 11.6], "bonds_at_the_saddle": "Al–Cl 2.71 Å", "log10_prefactor": 12.4}, {"step": "Al(CH3)Cl* + Cl* → Al(CH3)Cl2*", "times": "1/2", "note": "Its lowest proposed path had no saddle. Any further barrier is the height of a pose on that path over the lowest one.", "rev-vdW-DF2": [0.07, 0.09, 12.2, 12.4, 12.6], "r²SCAN+rVV10": [0.06, 0.06, 12.3, 12.5, 12.7], "optB88-vdW": [0.06, 0.09, 12.4, 12.6, 12.7], "RPBE": [0.1, 0.14, 11.9, 12.2, 12.4], "log10_prefactor": 13.2}, {"step": "Al(CH3)Cl2* → Al(CH3)Cl2(g)", "times": "1/2", "rev-vdW-DF2": [1.82, 1.82, -1.9, 1.3, 3.5], "r²SCAN+rVV10": [2.07, 2.07, -4.5, -0.9, 1.7], "optB88-vdW": [1.8, 1.8, -1.6, 1.5, 3.7], "RPBE": [0.76, 0.76, 9.4, 10.7, 11.5], "log10_prefactor": 17.3}, {"step": "CO* → CO(g)", "times": "2", "rev-vdW-DF2": [1.88, 1.88, -3.6, -0.3, 2.0], "r²SCAN+rVV10": [2.06, 2.06, -5.5, -1.9, 0.7], "optB88-vdW": [1.81, 1.81, -2.9, 0.3, 2.5], "RPBE": [1.52, 1.52, 0.2, 2.9, 4.7], "log10_prefactor": 16.3}, {"step": "Rh* → Rh(s)", "reaction_energy_eV": {"rev-vdW-DF2": -1.04, "r²SCAN+rVV10": -1.07, "optB88-vdW": -0.93, "RPBE": -0.76}}]}, {"dose": "Al(CH3)3", "sum": "1/2 Al(CH3)3(g) → 1/2 Al(CH3)* + 1/6 C2H2(g) + 2/3 CH4(g)", "steps": [{"step": "Al(CH3)3(g) → Al(CH3)3*", "times": "1/2", "rev-vdW-DF2": [-1.47, 0.0, 5.0, 4.9, 4.9], "r²SCAN+rVV10": [-1.67, 0.0, 5.0, 4.9, 4.9], "optB88-vdW": [-1.43, 0.0, 5.0, 4.9, 4.9], "RPBE": [-0.42, 0.0, 3.9, 3.4, 3.0]}, {"step": "Al(CH3)3* → Al(CH3)2* + CH3*", "times": "1/2", "rev-vdW-DF2": [-0.13, 0.0, 13.0, 13.1, 13.1], "r²SCAN+rVV10": [-0.29, 0.0, 13.0, 13.1, 13.1], "optB88-vdW": [-0.01, 0.03, 12.8, 12.8, 12.8], "RPBE": [-0.05, 0.02, 12.9, 12.9, 12.9], "bonds_at_the_saddle": "Al–C 3.10 Å", "log10_prefactor": 13.1}, {"step": "Al(CH3)2* → Al(CH3)* + CH3*", "times": "1/2", "rev-vdW-DF2": [-0.3, 10.3, 10.7, 11.0], "r²SCAN+rVV10": [-0.35, 0.29, 9.8, 10.3, 10.7], "optB88-vdW": [0.2, 10.8, 11.2, 11.4], "RPBE": [-0.24, 10.3, 10.7, 11.0], "bonds_at_the_saddle": "Al–C 2.70 Å", "log10_prefactor": 12.9}, {"step": "CH3* → CH2* + H*", "times": "1/3", "rev-vdW-DF2": [0.26, 0.64, 7.1, 8.1, 8.9], "r²SCAN+rVV10": [0.29, 0.7, 6.5, 7.6, 8.4], "optB88-vdW": [0.32, 0.71, 6.4, 7.5, 8.4], "RPBE": [0.34, 0.7, 6.5, 7.7, 8.5], "bonds_at_the_saddle": "C–H 1.73 Å", "log10_prefactor": 13.8}, {"step": "CH2* → CH* + H*", "times": "1/3", "rev-vdW-DF2": [-0.01, 0.64, 7.3, 8.3, 9.0], "r²SCAN+rVV10": [-0.1, 0.7, 6.7, 7.8, 8.6], "optB88-vdW": [-0.03, 0.65, 7.2, 8.2, 9.0], "RPBE": [0.1, 0.74, 6.2, 7.5, 8.3], "bonds_at_the_saddle": "C–H 1.68 Å", "log10_prefactor": 13.9}, {"step": "CH3* + H* → CH4*", "times": "2/3", "rev-vdW-DF2": [-0.16, 0.65, 6.6, 7.9, 8.8], "r²SCAN+rVV10": [0.01, 0.78, 5.1, 6.7, 7.8], "optB88-vdW": [-0.31, 0.62, 6.9, 8.2, 9.1], "RPBE": [-0.58, 0.51, 8.0, 9.1, 9.8], "bonds_at_the_saddle": "C–H 1.60 Å", "log10_prefactor": 13.6}, {"step": "CH4* → CH4(g)", "times": "2/3", "rev-vdW-DF2": [0.12, 0.12, 11.4, 11.4, 11.4], "r²SCAN+rVV10": [0.15, 0.15, 11.1, 11.2, 11.2], "optB88-vdW": [0.16, 0.16, 11.0, 11.1, 11.1], "RPBE": [-0.07, 0.0, 13.0, 13.1, 12.8], "log10_prefactor": 12.5}, {"step": "2 CH* → C2H2*", "times": "1/6", "rev-vdW-DF2": [-1.41, 0.62, 6.2, 7.4, 8.2], "r²SCAN+rVV10": [-1.43, 0.71, 5.2, 6.5, 7.5], "optB88-vdW": [-1.29, 0.72, 5.1, 6.4, 7.4], "RPBE": [-1.54, 0.56, 6.8, 7.9, 8.6], "bonds_at_the_saddle": "C–C 2.29 Å", "log10_prefactor": 12.8}, {"step": "C2H2* → C2H2(g)", "times": "1/6", "rev-vdW-DF2": [2.38, 2.38, -7.7, -3.4, -0.4], "r²SCAN+rVV10": [2.67, 2.67, -10.8, -6.0, -2.6], "optB88-vdW": [2.25, 2.25, -6.3, -2.3, 0.6], "RPBE": [1.7, 1.7, -0.5, 2.5, 4.7], "log10_prefactor": 17.5}]}]}, "competing_reactions": {"fastest_steps_of_each_reactant_and_ligand": {"RhCl(CO)2*": [{"step": "RhCl(CO)2* → Rh(CO)2* + Cl*, with no saddle by assumption", "values": "as above"}, {"step": "RhCl(CO)2* → Rh(CO)2* + Cl*", "note": "Its lowest proposed path had no saddle. Any further barrier is the height of a pose on that path over the lowest one.", "rev-vdW-DF2": [-0.73, 0.14, 12.1, 12.4, 12.7], "r²SCAN+rVV10": [-0.78, 0.1, 12.5, 12.8, 13.0], "optB88-vdW": [-0.73, 0.14, 12.1, 12.4, 12.7], "RPBE": [-0.74, 0.09, 12.5, 12.8, 13.0], "log10_prefactor": 13.6}, {"step": "RhCl(CO)2* + Al(CH3)2* → Al(CH3)2Cl* + Rh(CO)2*", "rev-vdW-DF2": [-0.81, 0.3, 11.5, 12.0, 12.4], "r²SCAN+rVV10": [-0.76, 0.46, 9.8, 10.6, 11.2], "optB88-vdW": [-0.88, 0.1, 13.0, 13.1, 13.1], "RPBE": [-0.87, 0.13, 13.0, 13.1, 13.1], "bonds_at_the_saddle": "Rh–Cl 2.76 Å, Al–Cl 3.70 Å", "log10_prefactor": 14.6}, {"step": "RhCl(CO)2* → RhCl(CO)2(g)", "rev-vdW-DF2": [3.34, 3.34, -16.7, -10.6, -6.4], "r²SCAN+rVV10": [3.7, 3.7, -20.5, -13.8, -9.1], "optB88-vdW": [3.29, 3.29, -16.1, -10.2, -6.0], "RPBE": [1.86, 1.86, -1.0, 2.3, 4.6], "log10_prefactor": 18.7}], "Al(CH3)3*": [{"step": "Al(CH3)3* → Al(CH3)2* + CH3*", "values": "as above"}, {"step": "RhCl(CO)2* + Al(CH3)3* → Al(CH3)3Cl* + Rh(CO)2*", "rev-vdW-DF2": [-0.23, 0.29, 9.8, 10.3, 10.7], "r²SCAN+rVV10": [-0.28, 0.24, 10.3, 10.8, 11.1], "optB88-vdW": [-0.24, 10.2, 10.7, 11.0], "RPBE": [-0.18, 0.4, 8.6, 9.4, 9.9], "bonds_at_the_saddle": "Rh–Cl 3.00 Å, Al–Cl 3.36 Å", "log10_prefactor": 12.8}, {"step": "Al(CH3)3* → Al(CH3)3(g)", "rev-vdW-DF2": [1.47, 1.47, 2.9, 5.4, 7.2], "r²SCAN+rVV10": [1.67, 1.67, 0.7, 3.7, 5.7], "optB88-vdW": [1.43, 1.43, 3.3, 5.8, 7.5], "RPBE": [0.42, 0.42, 13.0, 13.1, 13.1], "log10_prefactor": 18.3}], "CO*": [{"step": "CO* → CO(g)", "values": "as above"}, {"step": "CO* → C* + O*", "rev-vdW-DF2": [1.41, 2.69, -16.0, -11.1, -7.7], "r²SCAN+rVV10": [1.41, 2.88, -17.9, -12.7, -9.0], "optB88-vdW": [1.26, 2.67, -15.8, -10.9, -7.5], "RPBE": [1.98, 3.08, -20.1, -14.5, -10.6], "bonds_at_the_saddle": "C–O 1.78 Å", "log10_prefactor": 12.6}], "CH3*": [{"step": "CH3* → CH2* + H*", "values": "as above"}, {"step": "CH3* → CH3(g)", "rev-vdW-DF2": [1.93, 1.93, -3.2, 0.2, 2.5], "r²SCAN+rVV10": [1.9, 1.9, -2.9, 0.4, 2.7], "optB88-vdW": [1.83, 1.83, -2.2, 1.0, 3.3], "RPBE": [1.36, 1.36, 2.9, 5.2, 6.8], "log10_prefactor": 17.1}]}, "the_precursor_alone": {"about": "One dose and purge of the precursor on the clean face at 400 °C, in rev-vdW-DF2's simulation.", "gases_given_off_less_taken_up_per_nm2": {"CO(g)": 350, "RhCl(CO)2(g)": -160, "Cl2(g)": 72, "AlCl3(g)": 7.5, "[RhCl(CO)2]2(g)": -5.4}, "left_on_each_nm2": {"Cl*": 7.8, "Rh*": 0.53}, "doubt": "For its gases to leave at 400 °C, the model's crowding has to weaken their binding: Cl2's by at least 2.0 eV. On a real face they may stay, or react in another way.", "one_of_its_routes": "RhCl(CO)2(g) → Rh(s) + 1/2 Cl2(g) + 2 CO(g)", "steps": [{"step": "RhCl(CO)2(g) → RhCl(CO)2*", "rev-vdW-DF2": [-3.34, 0.0, -1.6, 0.5, 2.0], "r²SCAN+rVV10": [-3.7, 0.0, -2.8, -0.5, 1.1], "optB88-vdW": [-3.29, 0.0, -1.8, 0.4, 1.8], "RPBE": [-1.86, 0.0, 1.5, 3.0, 3.6]}, {"step": "RhCl(CO)2* → RhCl(CO)* + CO*", "rev-vdW-DF2": [-0.68, 0.19, 11.0, 11.3, 11.6], "r²SCAN+rVV10": [-0.71, 0.21, 10.8, 11.2, 11.4], "optB88-vdW": [-0.7, 0.18, 11.1, 11.5, 11.7], "RPBE": [-0.82, 0.19, 11.0, 11.3, 11.6], "bonds_at_the_saddle": "Rh–C 2.32 Å", "log10_prefactor": 13.0}, {"step": "RhCl(CO)* → RhCl* + CO*", "rev-vdW-DF2": [0.57, 0.88, 3.8, 5.4, 6.5], "r²SCAN+rVV10": [0.54, 0.84, 4.2, 5.7, 6.8], "optB88-vdW": [0.56, 0.89, 3.6, 5.3, 6.4], "RPBE": [0.47, 0.93, 3.2, 4.9, 6.2], "bonds_at_the_saddle": "Rh–C 2.59 Å", "log10_prefactor": 13.1}, {"step": "RhCl* → Rh* + Cl*", "rev-vdW-DF2": [-0.08, 0.11, 11.4, 11.6, 11.8], "r²SCAN+rVV10": [-0.1, 0.11, 11.5, 11.7, 11.8], "optB88-vdW": [-0.09, 0.1, 11.5, 11.7, 11.8], "RPBE": [-0.07, 0.12, 11.4, 11.6, 11.7], "bonds_at_the_saddle": "Rh–Cl 2.81 Å", "log10_prefactor": 12.6}, {"step": "CO* → CO(g)", "times": "2", "values": "as above"}, {"step": "2 Cl* → Cl2(g)", "times": "1/2", "note": "No minimum was found for Cl2*, whose pieces stand for it.", "rev-vdW-DF2": [4.26, 4.26, -29.3, -21.6, -16.1], "r²SCAN+rVV10": [4.77, 4.77, -34.7, -26.0, -19.9], "optB88-vdW": [4.27, 4.27, -29.4, -21.6, -16.2], "RPBE": [3.41, 3.41, -20.3, -14.1, -9.8], "log10_prefactor": 15.9}, {"step": "Rh* → Rh(s)", "values": "as above"}]}, "by_thermodynamics": {"about": "Each reactant's most favourable overall reaction by itself or with the film, whatever its rate, among the calculated solids and this network's gases, by rev-vdW-DF2's free energy at 300 °C.", "[RhCl(CO)2]2": {"reaction": "10/3 RhAl(s) + [RhCl(CO)2]2(g) → 4/3 Al2O3(s) + 2/3 AlCl3(s) + 16/3 Rh(s) + 4 C(s)", "electronic energy, and free energy at 200, 300 and 400 °C with each gas at 1 bar, in eV": {"rev-vdW-DF2": [-11.15, -9.18, -8.78, -8.38], "r²SCAN+rVV10": [-11.87, -9.9, -9.5, -9.11], "optB88-vdW": [-11.95, -9.98, -9.58, -9.19], "RPBE": [-6.23, -4.26, -3.86, -3.46]}, "agreement": "The functionals agree on the sign at 300 °C, where they differ by up to 5.72 eV, or 72% of its mean size."}, "Al(CH3)3": {"reaction": "Al(CH3)3(g) → 1/4 Al4C3(s) + 9/4 CH4(g)", "electronic energy, and free energy at 200, 300 and 400 °C with each gas at 1 bar, in eV": {"rev-vdW-DF2": [-1.58, -1.92, -1.98, -2.05], "r²SCAN+rVV10": [-1.71, -2.04, -2.11, -2.17], "optB88-vdW": [-1.54, -1.87, -1.94, -2.01], "RPBE": [-1.28, -1.62, -1.69, -1.75]}, "agreement": "The functionals agree on the sign at 300 °C, where they differ by up to 0.42 eV, or 22% of its mean size."}}, "decomposition_in_the_gas": {"method": "Single points in Gaussian bases in our DFT code, on PBE0-D3(BJ) structures, for the single steps that a search with the learned potential OrbMol-v2 found likeliest. Saddles have transition-state theory's rates, and bonds that break without one a ceiling, from rejoining at every collision. The rates are for 10 Pa of the vapour in 100 Pa of N2, and are forward ones alone, so less is lost where the products rejoin. Surfaces, chains and routes of several steps aren't counted, and can be far faster. Against 5 measured rates of silanes' and aluminium alkyls' eliminations at high pressure, the rates were off by a mean factor of 18.1 in ωB97M-V, 19.8 in PBE0-D3(BJ) and 86.0 in r²SCAN-D4. As free-energy barriers, in ωB97M-V, 8 differences between them of over 0.2 eV (0.68 on average) were 29% off, and 100% had the right sign. So ωB97M-V missed our pass mark (tenfold, with differences under 50% off and 85% right in sign). No transition metal's rate was checked, nor the slowing at low pressure. These rates aren't in the simulation.", "[RhCl(CO)2]2": {"fastest_at_400_°C": "Rh2Cl2(CO)4 → Rh2Cl2(CO)3 + CO", "log10 of a ceiling on the calculated channels' forward rate per second at 200, 300 and 400 °C": {"ωB97M-V": [-3.2, 0.6, 3.3], "PBE0-D3(BJ)": [-6.4, -2.0, 1.1], "r²SCAN-D4": [-8.6, -3.8, -0.5], "ωB97M(2)": [-6.1, -1.8, 1.2]}, "notes_on_the_results": {"doubts": ["The splitting of Rh2Cl2(CO)4 isn't counted as decomposition. In ωB97M-V, under 0.1% of the formula units in 10 Pa are single RhCl(CO)2 at 100 °C, and 0.156% at 400 °C. The total lacks their reactions with each other, and the oligomers' own channels, but for a neutral ligand's loss."]}}, "Al(CH3)3": {"fastest_at_400_°C": "Al(CH3)3 → Al(CH3)2 + CH3", "log10 of a ceiling on the calculated channels' forward rate per second at 200, 300 and 400 °C": {"ωB97M-V": [-21.6, -14.8, -9.9], "PBE0-D3(BJ)": [-18.9, -12.6, -8.1], "r²SCAN-D4": [-17.6, -11.4, -7.1], "ωB97M(2)": [-21.1, -14.3, -9.6], "CCSD(T)": [-20.3, -13.7, -9.0]}}}}, "simulated_growth": {"about": "Simulated every 25 °C. Growth is the metal's atoms a nm² in the last cycle, and counts from 0.15. It's unlimited, as in chemical vapour deposition, if it's over 30 or if a dose of the precursor by itself still deposits over a quarter as much after 200 to 1,900 s of it, on the shared steps, which lack any traps or routes that this cycle's add. That deposit may then still be changing, by tenfold or more. What one reactant deposits otherwise is named at about that share, and etching is a net loss of the metal. Such rates assume an endless supply of gas. Self-limited growth needn't be saturated, since the cycle may clear the residues that stop a reactant by itself. A window is where growth is self-limited, the metal's share of the deposit is within 9 at.% of the film's, the precursor doesn't go on depositing with its residues, and no foreign solid is named. One is named only if it's favoured at the end of every dose (in unlimited growth, of the precursor's), among the elements and the incomplete set of compounds, nearly all binary, that were calculated. The face also has to hold over one atom a nm² of each of its foreign elements, even if only in whole ligands, so a solid may be favoured within a window too. Of several, the one that gains most for each of its atoms is named, though another may be more stable. Where the cycles swing, and no solid passes that test in all of them, one that passes it in over half of them is named. Wherever growth passed those tests as self-limited, up to five cycles were also run with the precursor's dose 100 times as long, and likewise with that of any co-reactant with Al or Zn. The precursor's part of a deposit is its metal, and that co-reactant's is all the rest. Unless that part was then under 4.5 atoms a nm², or under 7.5 times the usual growth, whole runs followed with the dose 10 and 100 times as long, and one that swings gives its mean. A rise from one length to the next is steep if each usual dose's length adds over 0.15 atoms a nm², and over a quarter of the usual growth. Growth doesn't count as self-limited where that part passes 45 atoms a nm² (80 for the precursor on a metal, with a co-reactant of Si or B, or with one of Al or Zn where the precursor alone deposits under 0.15) with or after a steep rise, even if it then levels off. Where the hundredfold dose gave under 45, but over 13.5 and over 22.5 times the usual growth, a dose 1,000 times as long was run too, which counts only if its own rise is steep. All those runs start from the clean face, which a longer dose can poison sooner, so a rise can be missed. The amounts are given up to 400 °C, and not for the further runs. All four functionals put every checked deposition from a halide, a carbonyl or RuO4 too far uphill, by about half of its enthalpy's mean size, so a lack of growth, or etching, may be false even where they agree.", "doubt": "Any metal from the precursor by itself grows at this compound face's rates, though it would soon cover the face, so such growth may be false. The precursor's carbon has no sink in the model's main runs, so any that stays shuts the face, and limits the growth by assumption. A lack of deposition by the precursor alone, or a window's upper end, is therefore no sign that it's stable. In the other limit, if its carbon can also become graphite with no barrier, which may be too easy, the precursor alone first goes on depositing at 250 °C in rev-vdW-DF2. Only bare C atoms and chains become graphite, so any other fragments can jam the face, and delay that by over 100 K. RhCl3 (which is assumed to be as volatile as RhI3) leaves as fast as its vapour pressure in the model allows at 475 to 575 °C in rev-vdW-DF2; 550 to 650 °C in r²SCAN+rVV10; 525 to 600 °C in optB88-vdW. That rate is an upper bound, and the pressure can be several powers of ten off, so any etching, onset or end of growth there is unsure. Growth counts as self-limited at 350 °C in r²SCAN+rVV10, but may not be saturated, since at up to 100 K less the deposit rises steeply with a longer dose. At 300 °C in rev-vdW-DF2 the cycles don't settle, but swing, and their mean is given. Such swings need the model's uniform layer, and may not be real. In rev-vdW-DF2 at 350 to 375 °C a dose converts or removes nearly all of the main solid in the one layer within reach, so with a deeper reach it might go on.", "rev-vdW-DF2": {"outcomes": {"50 to 75 °C": "no growth of RhAl, with solid C favoured", "100 to 250 °C": "self-limited growth, off the film's composition, with solid C favoured", "275 °C": "growth, off the film's composition, with solid C favoured; the deposit rises steeply with a longer dose of Al(CH3)3, to several layers", "300 °C": "growth, with solid C favoured; the deposit rises steeply with a longer dose of Al(CH3)3, to several layers", "325 °C": "unlimited growth, with solid C favoured", "350 °C": "unlimited growth, with solid C favoured; a dose converts or removes nearly all of the main solid within reach, so the amounts may depend on that assumed depth", "375 °C": "unlimited growth, off the film's composition, with solid C favoured; a dose converts or removes nearly all of the main solid within reach, so the amounts may depend on that assumed depth", "400 to 600 °C": "unlimited growth, off the film's composition, with solid C favoured", "625 to 650 °C": "unlimited growth, off the film's composition, with solid C favoured; the co-reactant by itself, from the clean face, goes on depositing its own metal"}, "°C": [100, 150, 200, 250, 300, 350, 400], "Rh in a cycle": [1.1, 5.0, 14, 15, 22, 80, 120], "Al in a cycle": [0.12, 0.073, 0.082, 1.9, 22, 110, 290], "Rh from the precursor alone, with no sink for its carbon": [0, 0, 0.0068, 0.15, 1.6, 18, 150], "Rh from the precursor alone, if its residues can form solids, and its carbon graphite, with no barrier": [0, 0, 0.0068, 0.15, 1.6, 18, 150], "atoms from Al(CH3)3 alone, in one dose after a long exposure of the clean face": [0, 0, 0.025, 0.086, 0.56, 3.0, 13], "atoms a nm² in a cycle with longer doses of [RhCl(CO)2]2": {"100 °C": {"times as long": [1, 10, 100], "Rh": [1.1, 1.7, 7.1], "Al": [0.12, 0.069, 0]}}, "atoms a nm² in a cycle with longer doses of Al(CH3)3": {"275 °C": {"times as long": [1, 10, 100], "Rh": [13, 29, 35], "Al": [7.9, 44, 130]}, "300 °C": {"times as long": [1, 10, 100], "Rh": [22, 38, 43], "Al": [22, 99, 210]}}, "still_changing_in_the_last_cycle": "175 and 650 °C", "where_the_layer_swings_from_cycle_to_cycle_so_that_the_last_ones'_mean_is_given": "300 °C", "C left in broken ligands by its first dose": [0, 0, 0, 0, 0, 0, 0], "at_75_°C_where_the_cycles_give_no_growth": {"left_on_each_nm2": {"Al(CH3)*": 6.0, "Rh(CO)2*": 3.4, "CO*": 0.099, "H*": 0.079}, "most_limiting_step": "Rh(CO)* → Rh* + CO*, in the dose and purge of Al(CH3)3. Its barrier on the bare face is 0.42 eV. Made ten times faster both ways, it raises the growth a few cycles later from 0.12 to 0.35, the most of 16 tried that pile up no residue. Over the last 20 of 200 more cycles the mean growth is 0.36 with that haste, and 0.13 without. It makes a bare adatom, which real growth may not need."}}, "r²SCAN+rVV10": {"outcomes": {"50 °C": "no growth of RhAl", "75 °C": "no growth of RhAl, with solid C favoured", "100 to 300 °C": "self-limited growth, off the film's composition, with solid C favoured", "325 °C": "growth, with solid C favoured; the deposit rises steeply with a longer dose of Al(CH3)3, to several layers", "350 °C": "self-limited growth, with solid C favoured", "375 °C": "unlimited growth, off the film's composition, with solid C favoured", "400 to 425 °C": "unlimited growth, off the film's composition, with solid C favoured; a dose converts or removes nearly all of the main solid within reach, so the amounts may depend on that assumed depth", "450 to 575 °C": "unlimited growth, off the film's composition, with solid C favoured", "600 to 650 °C": "unlimited growth, off the film's composition, with solid C favoured; the co-reactant by itself, from the clean face, goes on depositing its own metal"}, "°C": [100, 150, 200, 250, 300, 350, 400], "Rh in a cycle": [0.59, 5.3, 17, 18, 16, 29, 59], "Al in a cycle": [0.28, 0.16, 0.42, 3.9, 29, 110], "Rh from the precursor alone, with no sink for its carbon": [0, 0.013, 0, 0.028, 0.18, 2.2, 21], "Rh from the precursor alone, if its residues can form solids, and its carbon graphite, with no barrier": [0, 0.013, 0, 0.028, 0.18, 2.2, 21], "atoms from Al(CH3)3 alone, in one dose after a long exposure of the clean face": [0, 0, 0, 0.025, 0.18, 1.3, 5.9], "atoms a nm² in a cycle with longer doses of [RhCl(CO)2]2": {"100 °C": {"times as long": [1, 10, 100], "Rh": [0.59, 0.92, 4.0], "Al": [0.08, 0]}}, "atoms a nm² in a cycle with longer doses of Al(CH3)3": {"325 °C": {"times as long": [1, 10, 100], "Rh": [14, 31, 36], "Al": [13, 67, 140]}}, "still_changing_in_the_last_cycle": "125 to 150 °C", "C left in broken ligands by its first dose": [0, 0, 0, 0, 0, 0, 0], "at_75_°C_where_the_cycles_give_no_growth": {"left_on_each_nm2": {"Al(CH3)*": 7.0, "Rh(CO)2*": 3.4, "H*": 0.3, "CO*": 0.059}, "most_limiting_step": "Rh(CO)* → Rh* + CO*, in the dose and purge of Al(CH3)3. Its barrier on the bare face is 0.38 eV. Made ten times faster both ways, it raises the growth a few cycles later from 0.06 to 0.18, the most of 12 tried that pile up no residue. Over the last 20 of 200 more cycles the mean growth is 0.18 with that haste, and 0.059 without. It makes a bare adatom, which real growth may not need."}}, "optB88-vdW": {"outcomes": {"50 °C": "no growth of RhAl, with solid C favoured", "75 to 275 °C": "self-limited growth, off the film's composition, with solid C favoured", "300 °C": "self-limited growth, with solid C favoured", "325 to 375 °C": "unlimited growth, with solid C favoured; a dose converts or removes nearly all of the main solid within reach, so the amounts may depend on that assumed depth", "400 to 525 °C": "unlimited growth, with solid C favoured", "550 to 650 °C": "unlimited growth, with solid C favoured; the co-reactant by itself, from the clean face, goes on depositing its own metal"}, "°C": [100, 150, 200, 250, 300, 350, 400], "Rh in a cycle": [0.87, 0.54, 7.8, 19, 49, 62], "Al in a cycle": [0, 0.072, 1.4, 19, 49, 63], "Rh from the precursor alone, with no sink for its carbon": [0, 0, 0, 0.059, 0.81, 9.0, 70], "Rh from the precursor alone, if its residues can form solids, and its carbon graphite, with no barrier": [0, 0, 0, 0.059, 0.81, 9.0, 70], "atoms from Al(CH3)3 alone, in one dose after a long exposure of the clean face": [0, 0, 0, 0.011, 0.062, 0.027, 0.011], "atoms a nm² in a cycle with longer doses of [RhCl(CO)2]2": {"75 °C, where a longer dose's amounts are still changing": {"times as long": [1, 10, 100], "Rh": [0.41, 0.94, 4.3]}, "125 °C, where a longer dose's amounts are still changing": {"times as long": [1, 10, 100], "Rh": [2.1, 0.68]}, "150 °C, where a longer dose's amounts are still changing": {"times as long": [1, 10, 100], "Rh": [0.87, 0.34, 1.3]}, "175 °C": {"times as long": [1, 10, 100], "Rh": [0.22, 1.1, 5.3], "Al": [0.011, 0.0091, 0.0062]}, "200 °C": {"times as long": [1, 10, 100], "Rh": [0.54, 3.6, 12], "Al": [0.072, 0.055, 0.023]}}, "atoms a nm² in a cycle with longer doses of Al(CH3)3": {"200 °C": {"times as long": [1, 10, 100], "Rh": [0.54, 1.5, 10], "Al": [0.072, 0.5, 4.7]}, "225 °C": {"times as long": [1, 10, 100], "Rh": [2.2, 5.8, 15], "Al": [0.31, 2.8, 15]}}, "still_changing_in_the_last_cycle": "100 to 175, 450 and 500 to 625 °C", "where_the_layer_swings_from_cycle_to_cycle_so_that_the_last_ones'_mean_is_given": "300 °C", "C left in broken ligands by its first dose": [0, 0, 0, 0, 0, 0, 0], "at_50_°C_where_the_cycles_give_no_growth": {"left_on_each_nm2": {"Al(CH3)*": 6.0, "Rh(CO)2*": 3.5}, "most_limiting_step": "Rh(CO)* → Rh* + CO*, in the dose and purge of Al(CH3)3. Its barrier on the bare face is 0.46 eV. Made ten times faster both ways, it raises the growth a few cycles later from 0.031 to 0.077, the most of 13 tried that pile up no residue. Over the last 20 of 200 more cycles the mean growth is 0.083 with that haste, and 0.034 without. It makes a bare adatom, which real growth may not need."}}, "RPBE": {"outcomes": {"50 °C": "self-limited growth, off the film's composition", "75 to 275 °C": "self-limited growth, off the film's composition, with solid C favoured", "300 to 375 °C": "unlimited growth, off the film's composition, with solid C favoured", "400 to 450 °C": "unlimited growth, with solid C favoured", "475 to 650 °C": "unlimited growth, off the film's composition, with solid C favoured"}, "°C": [100, 150, 200, 250, 300, 350, 400], "Rh in a cycle": [16, 0.83, 3.3, 7.2, 9.3, 12, 9.6], "Al in a cycle": [0, 0, 0, 0, 0.14, 1.8, 7.2], "Rh from the precursor alone, with no sink for its carbon": [0.018, 0, 0.045, 0.58, 5.1, 29, 100], "Rh from the precursor alone, if its residues can form solids, and its carbon graphite, with no barrier": [0.018, 0, 0.045, 0.58, 5.1, 29, 100], "atoms a nm² in a cycle with longer doses of [RhCl(CO)2]2": {"150 °C, where a longer dose's amounts are still changing": {"times as long": [1, 10, 100], "Rh": [0.83, 0.91, 1.3]}, "175 °C": {"times as long": [1, 10, 100], "Rh": [1.6, 1.8, 2.5]}}, "still_changing_in_the_last_cycle": "75, 125 to 150, 475 to 500 and 550 to 650 °C", "where_the_layer_swings_from_cycle_to_cycle_so_that_the_last_ones'_mean_is_given": "350 °C", "C left in broken ligands by its first dose": [0, 0, 0, 0, 0, 0, 0]}, "rev-vdW-DF2, if every adsorbate crowds every other": {"50 °C": "no growth of RhAl", "75 °C": "self-limited growth, off the film's composition", "100 to 225 °C": "self-limited growth, off the film's composition, with solid C favoured", "250 °C": "no growth of RhAl, with solid C favoured", "275 to 400 °C": "unlimited growth, off the film's composition, with solid C favoured", "425 to 650 °C": "unlimited growth, with solid C favoured"}, "rev-vdW-DF2, if a metal atom can join or leave the film with one halogen, as at a kink": {"50 to 75 °C": "no growth of RhAl, with solid C favoured", "100 to 250 °C": "self-limited growth, off the film's composition, with solid C favoured", "275 °C": "growth, off the film's composition, with solid C favoured; the deposit rises steeply with a longer dose of Al(CH3)3, to several layers", "300 °C": "growth, with solid C favoured; the deposit rises steeply with a longer dose of Al(CH3)3, to several layers", "325 °C": "unlimited growth, with solid C favoured", "350 °C": "unlimited growth, with solid C favoured; a dose converts or removes nearly all of the main solid within reach, so the amounts may depend on that assumed depth", "375 °C": "unlimited growth, off the film's composition, with solid C favoured; a dose converts or removes nearly all of the main solid within reach, so the amounts may depend on that assumed depth", "400 to 600 °C": "unlimited growth, off the film's composition, with solid C favoured", "625 to 650 °C": "unlimited growth, off the film's composition, with solid C favoured; the co-reactant by itself, from the clean face, goes on depositing its own metal"}}, "one_simulated_cycle": {"about": "Cycle 100 of rev-vdW-DF2's simulation at 200 °C, on each nm². Only the largest amounts are given.", "doses": [{"dose": "[RhCl(CO)2]2", "gases_given_off_less_taken_up": {"CO(g)": 28, "[RhCl(CO)2]2(g)": -6.8, "Al(CH3)2Cl(g)": 1.9, "Al(CH3)Cl2(g)": 0.87, "CH4(g)": 0.7, "AlCl3(g)": 0.43, "C2H2(g)": 0.31}, "left_after_its_purge": {"C2*": 5.1, "AlCl3*": 2.8, "Cl*": 0.69, "Rh*": 0.092}, "change_in_solids": {"Rh(s)": 14}}, {"dose": "Al(CH3)3", "gases_given_off_less_taken_up": {"Al(CH3)3(g)": -11, "CH4(g)": 7.9, "Al(CH3)2Cl(g)": 7.2, "C2H2(g)": 1.8, "Al(CH3)Cl2(g)": 0.89, "C2H4(g)": 0.66, "H2(g)": 0.29}, "left_after_its_purge": {"Al(CH3)*": 5.9, "C2*": 5.1, "Rh*": 0.092}, "change_in_solids": {"RhAl(s)": 0.083, "Rh(s)": -0.083}}]}, "simulated_window_up_to_400_°C": {"rev-vdW-DF2": "none", "r²SCAN+rVV10": "none", "optB88-vdW": "none", "RPBE": "none", "agreement": "No functional has one.", "rev-vdW-DF2, if every adsorbate crowds every other": "none", "rev-vdW-DF2, if a metal atom can join or leave the film with one halogen, as at a kink": "none", "self-limited growth, without the window's other conditions": {"rev-vdW-DF2": "100 to 250 °C", "r²SCAN+rVV10": "100 to 300 and 350 °C", "optB88-vdW": "75 to 300 °C", "RPBE": "50 to 275 °C"}}}